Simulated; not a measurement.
{"material": "amorphous Hf₀.₈Nb₀.₂O₁.₈N₀.₂ on 4H-SiC", "family": "amorphous insulators on GaN and silicon carbide", "design": {"channel": "4H-SiC", "host": "Hf", "guest": "Nb", "share": 0.2, "nitrogen": 0.1}, "what": "one periodic stack of amorphous Hf₀.₈Nb₀.₂O₁.₈N₀.₂ and 4H-SiC(0001), with two interfaces", "formula": "Hf24Nb6C120H24N8O63Si120", "method": "Quenched from the melt with the learned potential PET-MAD, and partly relaxed in r²SCAN with the channel's inner planes held. The barriers use this stack's line-up, HSE06 edges for the channel, and dielectric-dependent PBE0 edges for the vibrating glass. The channel is two mirrored halves, whose backs are capped with hydrogen and face each other across a gap.", "check_against_measurements": {"summary": "Barriers for holes were compared with 18 photoemission values from three groups, mostly of simple oxides on GaN. A change of insulator within one group's values was 0.63 eV off, against 1.03 eV for predicting no change, but among the metal oxides alone it was hardly better than predicting no change. Barriers for electrons failed the same check (1.6 eV off, no better than no change), and oxynitrides, the interface's own dipole and the other properties are unchecked.", "properties": {"barrier for holes": {"bar": "missed, with an error in a change of 0.63 eV, where 0.5 was allowed and predicting no change gives 1.03", "least_change_taken_as_resolved": "0.65 eV"}}, "failed": {"barrier for electrons": "an error in a change of 1.63 eV, against a bar of 0.50 and 1.60 for predicting no change"}}, "known_limit": "Against 12 measured cases on GaN and SiC, ten of this method's conduction edges were within about 0.8 eV, as often high as low. MgO's was about 3 eV too low, and that of an oxide of Al and Ti 1.5 eV too high. So a change in the barrier for electrons between insulators was no better than predicting none.", "caveats": ["By our own rule, a cell is partly crystallised if its cations' strongest Bragg peak is over half a perfect crystal's. Glassy ones have 0.15 to 0.4 of it, and some lie between.", "The hybrid's gaps of these glasses can miss those of real films by about 2 eV either way. Silica's is 9.9 eV against a measured 8.9 (Afanas'ev and Stesmans, 2000), and MgO's barriers on GaN are 2.3 eV for holes and 0.1 for electrons, against a measured 1.2 and 2.8 (Supardan and colleagues, 2019)."], "against_photoemission": "This very pair wasn't compared. In the check's HfO₂ on 4H-SiC, the insulator's conduction edge over the channel's valence edge is 0.23 eV above one group's measured value, and the barrier for holes is 0.57 eV above one group's measured value. Nitrogen moves the valence edge, and this design may miss by another amount.", "quench_ps": 13.8, "partly_crystallised": false, "strongest_bragg_peak_of_the_cations": 0.361, "barriers_ev": {"electrons": 0.064, "holes": 1.702}, "r2scan_gap_at_one_k_point_ev": 2.3, "largest_force_left_ev_angstrom": 0.097, "structure_from_learned_potential": {"lattice_angstrom": [[9.228, 5.328, 0.0], [-9.228, 5.328, 0.0], [0.0, 0.0, 43.656]], "sites_fractional": [["Si", 0.9972, 0.5009, 0.626], ["Si", 0.1679, 0.8355, 0.626], ["Si", 0.9929, 0.9953, 0.6297], ["Si", 0.162, 0.3333, 0.6293], ["Si", 0.332, 0.6655, 0.6272], ["Si", 0.3285, 0.1596, 0.6285], ["Si", 0.4904, 0.4947, 0.6296], ["Si", 0.6643, 0.8314, 0.6287], ["Si", 0.4966, 0.9994, 0.6278], ["Si", 0.6635, 0.3353, 0.6271], ["Si", 0.8349, 0.6668, 0.6291], ["Si", 0.831, 0.1698, 0.6288], ["C", 0.1661, 0.6667, 0.613], ["C", 0.333, 0.9993, 0.6121], ["C", 0.1621, 0.1646, 0.6157], ["C", 0.3287, 0.4977, 0.6136], ["C", 0.4996, 0.8333, 0.614], ["C", 0.4937, 0.3308, 0.614], ["C", 0.6643, 0.6637, 0.6152], ["C", 0.8291, 0.0001, 0.6147], ["C", 0.6638, 0.1669, 0.6141], ["C", 0.8313, 0.5012, 0.6129], ["C", 0.9984, 0.833, 0.6135], ["C", 0.9976, 0.3337, 0.6132], ["Si", 0.1668, 0.6666, 0.5697], ["Si", 0.3335, 0.0002, 0.5695], ["Si", 0.1657, 0.1662, 0.5711], ["Si", 0.3325, 0.4992, 0.5703], ["Si", 0.5003, 0.8335, 0.5703], ["Si", 0.4984, 0.3329, 0.5705], ["Si", 0.6663, 0.666, 0.5709], ["Si", 0.8325, 0.9999, 0.5708], ["Si", 0.6661, 0.1665, 0.5704], ["Si", 0.8329, 0.5005, 0.5699], ["Si", 0.9994, 0.8334, 0.5703], ["Si", 0.9997, 0.3332, 0.5701], ["C", 0.1667, 0.5, 0.5558], ["C", 0.3333, 0.8333, 0.5558], ["C", 0.1667, 1.0, 0.5558], ["C", 0.3333, 0.3333, 0.5558], ["C", 0.5, 0.6667, 0.5558], ["C", 0.5, 0.1667, 0.5558], ["C", 0.6667, 0.5, 0.5558], ["C", 0.8333, 0.8333, 0.5558], ["C", 0.6667, 1.0, 0.5558], ["C", 0.8333, 0.3333, 0.5558], ["C", 0.0, 0.6667, 0.5558], ["C", 0.0, 0.1667, 0.5558], ["Si", 0.1667, 0.5, 0.5124], ["Si", 0.3333, 0.8333, 0.5124], ["Si", 0.1667, 1.0, 0.5124], ["Si", 0.3333, 0.3333, 0.5124], ["Si", 0.5, 0.6667, 0.5124], ["Si", 0.5, 0.1667, 0.5124], ["Si", 0.6667, 0.5, 0.5124], ["Si", 0.8333, 0.8333, 0.5124], ["Si", 0.6667, 1.0, 0.5124], ["Si", 0.8333, 0.3333, 0.5124], ["Si", 0.0, 0.6667, 0.5124], ["Si", 0.0, 0.1667, 0.5124], ["C", 0.1667, 0.6667, 0.4979], ["C", 0.3333, 0.0, 0.4979], ["C", 0.1667, 0.1667, 0.4979], ["C", 0.3333, 0.5, 0.4979], ["C", 0.5, 0.8333, 0.4979], ["C", 0.5, 0.3333, 0.4979], ["C", 0.6667, 0.6667, 0.4979], ["C", 0.8333, 0.0, 0.4979], ["C", 0.6667, 0.1667, 0.4979], ["C", 0.8333, 0.5, 0.4979], ["C", 0.0, 0.8333, 0.4979], ["C", 0.0, 0.3333, 0.4979], ["Si", 0.1667, 0.6667, 0.4547], ["Si", 0.3333, 0.0, 0.4547], ["Si", 0.1667, 0.1667, 0.4547], ["Si", 0.3333, 0.5, 0.4547], ["Si", 0.5, 0.8333, 0.4547], ["Si", 0.5, 0.3333, 0.4547], ["Si", 0.6667, 0.6667, 0.4547], ["Si", 0.8333, 0.0, 0.4547], ["Si", 0.6667, 0.1667, 0.4547], ["Si", 0.8333, 0.5, 0.4547], ["Si", 0.0, 0.8333, 0.4547], ["Si", 0.0, 0.3333, 0.4547], ["C", 1.0, 0.5, 0.4404], ["C", 0.1667, 0.8333, 0.4404], ["C", 0.0, 0.0, 0.4404], ["C", 0.1667, 0.3333, 0.4404], ["C", 0.3333, 0.6667, 0.4404], ["C", 0.3333, 0.1667, 0.4404], ["C", 0.5, 0.5, 0.4404], ["C", 0.6667, 0.8333, 0.4404], ["C", 0.5, 1.0, 0.4404], ["C", 0.6667, 0.3333, 0.4404], ["C", 0.8333, 0.6667, 0.4404], ["C", 0.8333, 0.1667, 0.4404], ["Si", 1.0, 0.5, 0.397], ["Si", 0.1667, 0.8333, 0.397], ["Si", 0.0, 0.0, 0.397], ["Si", 0.1667, 0.3333, 0.397], ["Si", 0.3333, 0.6667, 0.397], ["Si", 0.3333, 0.1667, 0.397], ["Si", 0.5, 0.5, 0.397], ["Si", 0.6667, 0.8333, 0.397], ["Si", 0.5, 1.0, 0.397], ["Si", 0.6667, 0.3333, 0.397], ["Si", 0.8333, 0.6667, 0.397], ["Si", 0.8333, 0.1667, 0.397], ["C", 0.1667, 0.6667, 0.3826], ["C", 0.3333, 0.0, 0.3826], ["C", 0.1667, 0.1667, 0.3826], ["C", 0.3333, 0.5, 0.3826], ["C", 0.5, 0.8333, 0.3826], ["C", 0.5, 0.3333, 0.3826], ["C", 0.6667, 0.6667, 0.3826], ["C", 0.8333, 0.0, 0.3826], ["C", 0.6667, 0.1667, 0.3826], ["C", 0.8333, 0.5, 0.3826], ["C", 0.0, 0.8333, 0.3826], ["C", 0.0, 0.3333, 0.3826], ["H", 0.1667, 0.6667, 0.3581], ["H", 0.3333, 0.0, 0.3581], ["H", 0.1667, 0.1667, 0.3581], ["H", 0.3333, 0.5, 0.3581], ["H", 0.5, 0.8333, 0.3581], ["H", 0.5, 0.3333, 0.3581], ["H", 0.6667, 0.6667, 0.3581], ["H", 0.8333, 0.0, 0.3581], ["H", 0.6667, 0.1667, 0.3581], ["H", 0.8333, 0.5, 0.3581], ["H", 0.0, 0.8333, 0.3581], ["H", 0.0, 0.3333, 0.3581], ["Si", 0.0003, 0.5048, 0.9999], ["Si", 0.1705, 0.8405, 0.0014], ["Si", 0.0046, 0.0104, 0.9998], ["Si", 0.1724, 0.3408, 0.0005], ["Si", 0.3384, 0.6716, 0.9992], ["Si", 0.3362, 0.1705, 0.9998], ["Si", 0.5029, 0.5064, 0.9987], ["Si", 0.6698, 0.8378, 0.9995], ["Si", 0.504, 0.0049, 0.9994], ["Si", 0.6697, 0.3391, 0.9995], ["Si", 0.8387, 0.6762, 0.9999], ["Si", 0.8386, 0.1755, 0.9977], ["C", 0.1691, 0.671, 0.0134], ["C", 0.3373, 0.0045, 0.0147], ["C", 0.1707, 0.1723, 0.0144], ["C", 0.3374, 0.5058, 0.0146], ["C", 0.504, 0.8383, 0.0139], ["C", 0.5022, 0.3383, 0.0132], ["C", 0.6704, 0.6719, 0.014], ["C", 0.8356, 0.0069, 0.0131], ["C", 0.6711, 0.1717, 0.0133], ["C", 0.8355, 0.507, 0.0142], ["C", 0.0041, 0.8419, 0.0144], ["C", 0.0025, 0.3389, 0.0138], ["Si", 0.1671, 0.6671, 0.0574], ["Si", 0.3341, 0.0008, 0.0578], ["Si", 0.1674, 0.1674, 0.0576], ["Si", 0.3342, 0.5011, 0.0575], ["Si", 0.5008, 0.8341, 0.0574], ["Si", 0.5002, 0.3343, 0.0571], ["Si", 0.6671, 0.6673, 0.0574], ["Si", 0.8334, 0.0015, 0.0571], ["Si", 0.6678, 0.1673, 0.0571], ["Si", 0.8334, 0.5012, 0.0575], ["Si", 0.0005, 0.8349, 0.0578], ["Si", 0.9999, 0.334, 0.0574], ["C", 0.1667, 0.5, 0.072], ["C", 0.3333, 0.8333, 0.072], ["C", 0.1667, 1.0, 0.072], ["C", 0.3333, 0.3333, 0.072], ["C", 0.5, 0.6667, 0.072], ["C", 0.5, 0.1667, 0.072], ["C", 0.6667, 0.5, 0.072], ["C", 0.8333, 0.8333, 0.072], ["C", 0.6667, 1.0, 0.072], ["C", 0.8333, 0.3333, 0.072], ["C", 0.0, 0.6667, 0.072], ["C", 0.0, 0.1667, 0.072], ["Si", 0.1667, 0.5, 0.1153], ["Si", 0.3333, 0.8333, 0.1153], ["Si", 0.1667, 1.0, 0.1153], ["Si", 0.3333, 0.3333, 0.1153], ["Si", 0.5, 0.6667, 0.1153], ["Si", 0.5, 0.1667, 0.1153], ["Si", 0.6667, 0.5, 0.1153], ["Si", 0.8333, 0.8333, 0.1153], ["Si", 0.6667, 1.0, 0.1153], ["Si", 0.8333, 0.3333, 0.1153], ["Si", 0.0, 0.6667, 0.1153], ["Si", 0.0, 0.1667, 0.1153], ["C", 0.1667, 0.6667, 0.1298], ["C", 0.3333, 0.0, 0.1298], ["C", 0.1667, 0.1667, 0.1298], ["C", 0.3333, 0.5, 0.1298], ["C", 0.5, 0.8333, 0.1298], ["C", 0.5, 0.3333, 0.1298], ["C", 0.6667, 0.6667, 0.1298], ["C", 0.8333, 0.0, 0.1298], ["C", 0.6667, 0.1667, 0.1298], ["C", 0.8333, 0.5, 0.1298], ["C", 0.0, 0.8333, 0.1298], ["C", 0.0, 0.3333, 0.1298], ["Si", 0.1667, 0.6667, 0.173], ["Si", 0.3333, 0.0, 0.173], ["Si", 0.1667, 0.1667, 0.173], ["Si", 0.3333, 0.5, 0.173], ["Si", 0.5, 0.8333, 0.173], ["Si", 0.5, 0.3333, 0.173], ["Si", 0.6667, 0.6667, 0.173], ["Si", 0.8333, 0.0, 0.173], ["Si", 0.6667, 0.1667, 0.173], ["Si", 0.8333, 0.5, 0.173], ["Si", 0.0, 0.8333, 0.173], ["Si", 0.0, 0.3333, 0.173], ["C", 1.0, 0.5, 0.1873], ["C", 0.1667, 0.8333, 0.1873], ["C", 0.0, 0.0, 0.1873], ["C", 0.1667, 0.3333, 0.1873], ["C", 0.3333, 0.6667, 0.1873], ["C", 0.3333, 0.1667, 0.1873], ["C", 0.5, 0.5, 0.1873], ["C", 0.6667, 0.8333, 0.1873], ["C", 0.5, 1.0, 0.1873], ["C", 0.6667, 0.3333, 0.1873], ["C", 0.8333, 0.6667, 0.1873], ["C", 0.8333, 0.1667, 0.1873], ["Si", 1.0, 0.5, 0.2307], ["Si", 0.1667, 0.8333, 0.2307], ["Si", 0.0, 0.0, 0.2307], ["Si", 0.1667, 0.3333, 0.2307], ["Si", 0.3333, 0.6667, 0.2307], ["Si", 0.3333, 0.1667, 0.2307], ["Si", 0.5, 0.5, 0.2307], ["Si", 0.6667, 0.8333, 0.2307], ["Si", 0.5, 1.0, 0.2307], ["Si", 0.6667, 0.3333, 0.2307], ["Si", 0.8333, 0.6667, 0.2307], ["Si", 0.8333, 0.1667, 0.2307], ["C", 0.1667, 0.6667, 0.2451], ["C", 0.3333, 0.0, 0.2451], ["C", 0.1667, 0.1667, 0.2451], ["C", 0.3333, 0.5, 0.2451], ["C", 0.5, 0.8333, 0.2451], ["C", 0.5, 0.3333, 0.2451], ["C", 0.6667, 0.6667, 0.2451], ["C", 0.8333, 0.0, 0.2451], ["C", 0.6667, 0.1667, 0.2451], ["C", 0.8333, 0.5, 0.2451], ["C", 0.0, 0.8333, 0.2451], ["C", 0.0, 0.3333, 0.2451], ["H", 0.1667, 0.6667, 0.2697], ["H", 0.3333, 0.0, 0.2697], ["H", 0.1667, 0.1667, 0.2697], ["H", 0.3333, 0.5, 0.2697], ["H", 0.5, 0.8333, 0.2697], ["H", 0.5, 0.3333, 0.2697], ["H", 0.6667, 0.6667, 0.2697], ["H", 0.8333, 0.0, 0.2697], ["H", 0.6667, 0.1667, 0.2697], ["H", 0.8333, 0.5, 0.2697], ["H", 0.0, 0.8333, 0.2697], ["H", 0.0, 0.3333, 0.2697], ["Hf", 0.3907, 0.6328, 0.8149], ["O", 0.171, 0.8465, 0.9625], ["Hf", 0.3412, 0.0077, 0.9375], ["N", 0.5243, 0.0249, 0.8465], ["O", 0.9969, 0.5097, 0.6642], ["O", 0.6446, 0.1976, 0.9042], ["Hf", 0.2256, 0.6637, 0.7534], ["O", 0.6463, 0.634, 0.7124], ["O", 0.5717, 0.7213, 0.8458], ["N", 0.3111, 0.0567, 0.8938], ["O", 0.9474, 0.2497, 0.7314], ["O", 0.2248, 0.5133, 0.7838], ["O", 0.1866, 0.7144, 0.9092], ["O", 0.935, 0.0298, 0.9041], ["O", 0.5768, 0.3609, 0.7778], ["Hf", 0.9957, 0.3451, 0.6914], ["O", 0.9672, 0.619, 0.8511], ["O", 0.6938, 0.3152, 0.8344], ["O", 0.5747, 0.7298, 0.7874], ["O", 0.6653, 0.3532, 0.664], ["Nb", 0.5739, 0.3941, 0.8187], ["O", 0.5053, 0.5224, 0.9617], ["O", 0.9349, 0.7331, 0.7235], ["O", 0.9981, 0.022, 0.9618], ["O", 0.7403, 0.917, 0.7292], ["Nb", 0.5423, 0.8702, 0.8657], ["O", 0.2937, 0.0366, 0.7722], ["Hf", 0.8436, 0.8582, 0.9327], ["O", 0.7637, 0.0027, 0.7869], ["O", 0.1005, 0.1595, 0.7787], ["Hf", 0.9253, 0.0847, 0.7533], ["O", 0.1718, 0.3377, 0.9636], ["O", 0.2091, 0.4599, 0.8454], ["O", 0.7446, 0.988, 0.8454], ["O", 0.8627, 0.7038, 0.9621], ["N", 0.3406, 0.5305, 0.8996], ["Hf", 0.5689, 0.883, 0.7564], ["O", 0.4831, 0.9942, 0.6657], ["Nb", 0.5742, 0.2204, 0.7464], ["O", 0.3826, 0.8116, 0.7877], ["O", 0.1994, 0.2281, 0.9017], ["O", 0.6874, 0.6957, 0.9065], ["O", 0.9647, 0.969, 0.6664], ["O", 0.5274, 0.0301, 0.7281], ["O", 0.1478, 0.3407, 0.6668], ["O", 0.9395, 0.2728, 0.812], ["O", 0.8404, 0.1918, 0.666], ["O", 0.4067, 0.4406, 0.8208], ["Hf", 0.1348, 0.3049, 0.8096], ["O", 0.9254, 0.8419, 0.7887], ["O", 0.1789, 0.8391, 0.6636], ["Hf", 0.7951, 0.6364, 0.8753], ["O", 0.4166, 0.1914, 0.8282], ["O", 0.8521, 0.6723, 0.6673], ["Hf", 0.5983, 0.4292, 0.6965], ["O", 0.3474, 0.6688, 0.6648], ["Hf", 0.0183, 0.6763, 0.9336], ["Hf", 0.841, 0.8353, 0.7001], ["O", 0.3527, 0.6764, 0.9622], ["Hf", 0.0983, 0.8976, 0.7544], ["O", 0.3319, 0.1543, 0.9623], ["Hf", 0.4851, 0.6572, 0.9326], ["Hf", 0.0484, 0.2226, 0.9297], ["Hf", 0.73, 0.1462, 0.82], ["O", 0.5352, 0.3969, 0.8712], ["Hf", 0.5053, 0.1809, 0.8723], ["O", 0.0095, 0.3695, 0.9072], ["N", 0.4724, 0.4901, 0.6693], ["Hf", 0.3308, 0.3759, 0.8699], ["O", 0.8555, 0.1952, 0.9589], ["O", 0.8473, 0.5213, 0.9082], ["O", 0.7206, 0.5954, 0.8281], ["O", 0.9871, 0.5084, 0.9619], ["O", 0.6576, 0.8174, 0.6679], ["N", 0.4177, 0.7062, 0.7296], ["O", 0.5835, 0.101, 0.785], ["Nb", 0.0085, 0.7621, 0.8224], ["O", 0.6751, 0.8311, 0.9612], ["Nb", 0.4905, 0.6643, 0.6918], ["Hf", 0.1825, 0.5591, 0.8836], ["O", 0.7254, 0.3713, 0.7266], ["Hf", 0.3714, 0.9939, 0.8088], ["Nb", 0.3684, 0.0206, 0.6961], ["Hf", 0.7565, 0.8332, 0.8168], ["O", 0.4967, 0.0061, 0.9619], ["O", 0.6809, 0.3406, 0.9625], ["O", 0.5343, 0.853, 0.907], ["O", 0.0851, 0.5463, 0.7195], ["O", 0.3416, 0.7322, 0.8513], ["O", 0.0136, 0.9948, 0.7273], ["Hf", 0.1043, 0.0233, 0.8761], ["O", 0.1864, 0.9148, 0.8357], ["O", 0.323, 0.1275, 0.6653], ["N", 0.445, 0.221, 0.7171], ["N", 0.9131, 0.841, 0.8501], ["Hf", 0.8039, 0.3304, 0.9302], ["O", 0.1567, 0.1872, 0.8453], ["Hf", 0.0479, 0.688, 0.6942], ["N", 0.224, 0.8537, 0.7216], ["O", 0.9798, 0.8112, 0.9064], ["O", 0.0964, 0.731, 0.7819]]}, "structure_after_r2scan": {"lattice_angstrom": [[9.228, 5.328, 0.0], [-9.228, 5.328, 0.0], [0.0, 0.0, 43.656]], "sites_fractional": [["Si", 0.9959, 0.4965, 0.6259], ["Si", 0.1669, 0.8325, 0.6262], ["Si", 0.9912, 0.9916, 0.63], ["Si", 0.1609, 0.3296, 0.6291], ["Si", 0.3317, 0.6623, 0.6273], ["Si", 0.327, 0.1558, 0.6286], ["Si", 0.4887, 0.4901, 0.6293], ["Si", 0.6629, 0.8272, 0.6288], ["Si", 0.4955, 0.996, 0.6276], ["Si", 0.6622, 0.3322, 0.627], ["Si", 0.8348, 0.6638, 0.6287], ["Si", 0.829, 0.1659, 0.6285], ["C", 0.1651, 0.6637, 0.6134], ["C", 0.3318, 0.9959, 0.6121], ["C", 0.1609, 0.1612, 0.6158], ["C", 0.3275, 0.4947, 0.6135], ["C", 0.4988, 0.8304, 0.614], ["C", 0.4926, 0.3271, 0.6139], ["C", 0.6634, 0.6604, 0.6152], ["C", 0.8279, 0.9967, 0.6148], ["C", 0.6624, 0.1641, 0.614], ["C", 0.8304, 0.4977, 0.6129], ["C", 0.9983, 0.8309, 0.6135], ["C", 0.9965, 0.3301, 0.613], ["Si", 0.1667, 0.6661, 0.5699], ["Si", 0.3333, 0.9996, 0.5696], ["Si", 0.1655, 0.1656, 0.5712], ["Si", 0.3321, 0.4986, 0.5703], ["Si", 0.5002, 0.833, 0.5703], ["Si", 0.4981, 0.3322, 0.5705], ["Si", 0.6661, 0.6653, 0.5709], ["Si", 0.8322, 0.9993, 0.5708], ["Si", 0.6658, 0.1661, 0.5704], ["Si", 0.8327, 0.4999, 0.5699], ["Si", 0.9996, 0.8332, 0.5703], ["Si", 0.9996, 0.3326, 0.57], ["C", 0.1667, 0.5, 0.5558], ["C", 0.3333, 0.8333, 0.5558], ["C", 0.1667, 1.0, 0.5558], ["C", 0.3333, 0.3333, 0.5558], ["C", 0.5, 0.6667, 0.5558], ["C", 0.5, 0.1667, 0.5558], ["C", 0.6667, 0.5, 0.5558], ["C", 0.8333, 0.8333, 0.5558], ["C", 0.6667, 1.0, 0.5558], ["C", 0.8333, 0.3333, 0.5558], ["C", 0.0, 0.6667, 0.5558], ["C", 0.0, 0.1667, 0.5558], ["Si", 0.1667, 0.5, 0.5124], ["Si", 0.3333, 0.8333, 0.5124], ["Si", 0.1667, 1.0, 0.5124], ["Si", 0.3333, 0.3333, 0.5124], ["Si", 0.5, 0.6667, 0.5124], ["Si", 0.5, 0.1667, 0.5124], ["Si", 0.6667, 0.5, 0.5124], ["Si", 0.8333, 0.8333, 0.5124], ["Si", 0.6667, 1.0, 0.5124], ["Si", 0.8333, 0.3333, 0.5124], ["Si", 0.0, 0.6667, 0.5124], ["Si", 0.0, 0.1667, 0.5124], ["C", 0.1667, 0.6667, 0.4979], ["C", 0.3333, 0.0, 0.4979], ["C", 0.1667, 0.1667, 0.4979], ["C", 0.3333, 0.5, 0.4979], ["C", 0.5, 0.8333, 0.4979], ["C", 0.5, 0.3333, 0.4979], ["C", 0.6667, 0.6667, 0.4979], ["C", 0.8333, 0.0, 0.4979], ["C", 0.6667, 0.1667, 0.4979], ["C", 0.8333, 0.5, 0.4979], ["C", 0.0, 0.8333, 0.4979], ["C", 0.0, 0.3333, 0.4979], ["Si", 0.1667, 0.6667, 0.4547], ["Si", 0.3333, 0.0, 0.4547], ["Si", 0.1667, 0.1667, 0.4547], ["Si", 0.3333, 0.5, 0.4547], ["Si", 0.5, 0.8333, 0.4547], ["Si", 0.5, 0.3333, 0.4547], ["Si", 0.6667, 0.6667, 0.4547], ["Si", 0.8333, 0.0, 0.4547], ["Si", 0.6667, 0.1667, 0.4547], ["Si", 0.8333, 0.5, 0.4547], ["Si", 0.0, 0.8333, 0.4547], ["Si", 0.0, 0.3333, 0.4547], ["C", 1.0, 0.5, 0.4404], ["C", 0.1667, 0.8333, 0.4404], ["C", 0.0, 0.0, 0.4404], ["C", 0.1667, 0.3333, 0.4404], ["C", 0.3333, 0.6667, 0.4404], ["C", 0.3333, 0.1667, 0.4404], ["C", 0.5, 0.5, 0.4404], ["C", 0.6667, 0.8333, 0.4404], ["C", 0.5, 1.0, 0.4404], ["C", 0.6667, 0.3333, 0.4404], ["C", 0.8333, 0.6667, 0.4404], ["C", 0.8333, 0.1667, 0.4404], ["Si", 1.0, 0.5, 0.397], ["Si", 0.1667, 0.8333, 0.397], ["Si", 0.0, 0.0, 0.397], ["Si", 0.1667, 0.3333, 0.397], ["Si", 0.3333, 0.6667, 0.397], ["Si", 0.3333, 0.1667, 0.397], ["Si", 0.5, 0.5, 0.397], ["Si", 0.6667, 0.8333, 0.397], ["Si", 0.5, 1.0, 0.397], ["Si", 0.6667, 0.3333, 0.397], ["Si", 0.8333, 0.6667, 0.397], ["Si", 0.8333, 0.1667, 0.397], ["C", 0.1667, 0.6667, 0.3826], ["C", 0.3333, 0.0, 0.3826], ["C", 0.1667, 0.1667, 0.3826], ["C", 0.3333, 0.5, 0.3826], ["C", 0.5, 0.8333, 0.3826], ["C", 0.5, 0.3333, 0.3826], ["C", 0.6667, 0.6667, 0.3826], ["C", 0.8333, 0.0, 0.3826], ["C", 0.6667, 0.1667, 0.3826], ["C", 0.8333, 0.5, 0.3826], ["C", 0.0, 0.8333, 0.3826], ["C", 0.0, 0.3333, 0.3826], ["H", 0.1667, 0.6667, 0.3581], ["H", 0.3333, 0.0, 0.3581], ["H", 0.1667, 0.1667, 0.3581], ["H", 0.3333, 0.5, 0.3581], ["H", 0.5, 0.8333, 0.3581], ["H", 0.5, 0.3333, 0.3581], ["H", 0.6667, 0.6667, 0.3581], ["H", 0.8333, 0.0, 0.3581], ["H", 0.6667, 0.1667, 0.3581], ["H", 0.8333, 0.5, 0.3581], ["H", 0.0, 0.8333, 0.3581], ["H", 0.0, 0.3333, 0.3581], ["Si", 0.0003, 0.5021, 1.0], ["Si", 0.1707, 0.8373, 0.0014], ["Si", 0.0036, 0.0072, 0.9998], ["Si", 0.1717, 0.3377, 0.0005], ["Si", 0.3383, 0.6685, 0.9992], ["Si", 0.3352, 0.1681, 1.0], ["Si", 0.5029, 0.5027, 0.9992], ["Si", 0.6697, 0.8345, 0.9993], ["Si", 0.5039, 0.0027, 0.9995], ["Si", 0.6694, 0.3363, 0.9997], ["Si", 0.8387, 0.6729, 0.9998], ["Si", 0.838, 0.1724, 0.9982], ["C", 0.1694, 0.6684, 0.0135], ["C", 0.337, 0.0024, 0.0148], ["C", 0.1699, 0.1697, 0.0144], ["C", 0.337, 0.5029, 0.0145], ["C", 0.504, 0.8361, 0.0136], ["C", 0.502, 0.3353, 0.0134], ["C", 0.6705, 0.6692, 0.014], ["C", 0.8349, 0.0039, 0.0132], ["C", 0.6707, 0.1694, 0.0135], ["C", 0.8353, 0.5042, 0.0142], ["C", 0.0043, 0.8395, 0.0142], ["C", 0.0026, 0.3367, 0.0139], ["Si", 0.1671, 0.6665, 0.0574], ["Si", 0.334, 0.0004, 0.0578], ["Si", 0.1672, 0.1669, 0.0576], ["Si", 0.334, 0.5005, 0.0575], ["Si", 0.5009, 0.8338, 0.0572], ["Si", 0.5002, 0.3337, 0.0572], ["Si", 0.6672, 0.6669, 0.0573], ["Si", 0.8331, 0.0008, 0.0571], ["Si", 0.6676, 0.1668, 0.0571], ["Si", 0.8333, 0.5008, 0.0575], ["Si", 0.0006, 0.8346, 0.0576], ["Si", 1.0, 0.3337, 0.0573], ["C", 0.1667, 0.5, 0.072], ["C", 0.3333, 0.8333, 0.072], ["C", 0.1667, 1.0, 0.072], ["C", 0.3333, 0.3333, 0.072], ["C", 0.5, 0.6667, 0.072], ["C", 0.5, 0.1667, 0.072], ["C", 0.6667, 0.5, 0.072], ["C", 0.8333, 0.8333, 0.072], ["C", 0.6667, 1.0, 0.072], ["C", 0.8333, 0.3333, 0.072], ["C", 0.0, 0.6667, 0.072], ["C", 0.0, 0.1667, 0.072], ["Si", 0.1667, 0.5, 0.1153], ["Si", 0.3333, 0.8333, 0.1153], ["Si", 0.1667, 1.0, 0.1153], ["Si", 0.3333, 0.3333, 0.1153], ["Si", 0.5, 0.6667, 0.1153], ["Si", 0.5, 0.1667, 0.1153], ["Si", 0.6667, 0.5, 0.1153], ["Si", 0.8333, 0.8333, 0.1153], ["Si", 0.6667, 1.0, 0.1153], ["Si", 0.8333, 0.3333, 0.1153], ["Si", 0.0, 0.6667, 0.1153], ["Si", 0.0, 0.1667, 0.1153], ["C", 0.1667, 0.6667, 0.1298], ["C", 0.3333, 0.0, 0.1298], ["C", 0.1667, 0.1667, 0.1298], ["C", 0.3333, 0.5, 0.1298], ["C", 0.5, 0.8333, 0.1298], ["C", 0.5, 0.3333, 0.1298], ["C", 0.6667, 0.6667, 0.1298], ["C", 0.8333, 0.0, 0.1298], ["C", 0.6667, 0.1667, 0.1298], ["C", 0.8333, 0.5, 0.1298], ["C", 0.0, 0.8333, 0.1298], ["C", 0.0, 0.3333, 0.1298], ["Si", 0.1667, 0.6667, 0.173], ["Si", 0.3333, 0.0, 0.173], ["Si", 0.1667, 0.1667, 0.173], ["Si", 0.3333, 0.5, 0.173], ["Si", 0.5, 0.8333, 0.173], ["Si", 0.5, 0.3333, 0.173], ["Si", 0.6667, 0.6667, 0.173], ["Si", 0.8333, 0.0, 0.173], ["Si", 0.6667, 0.1667, 0.173], ["Si", 0.8333, 0.5, 0.173], ["Si", 0.0, 0.8333, 0.173], ["Si", 0.0, 0.3333, 0.173], ["C", 1.0, 0.5, 0.1873], ["C", 0.1667, 0.8333, 0.1873], ["C", 0.0, 0.0, 0.1873], ["C", 0.1667, 0.3333, 0.1873], ["C", 0.3333, 0.6667, 0.1873], ["C", 0.3333, 0.1667, 0.1873], ["C", 0.5, 0.5, 0.1873], ["C", 0.6667, 0.8333, 0.1873], ["C", 0.5, 1.0, 0.1873], ["C", 0.6667, 0.3333, 0.1873], ["C", 0.8333, 0.6667, 0.1873], ["C", 0.8333, 0.1667, 0.1873], ["Si", 1.0, 0.5, 0.2307], ["Si", 0.1667, 0.8333, 0.2307], ["Si", 0.0, 0.0, 0.2307], ["Si", 0.1667, 0.3333, 0.2307], ["Si", 0.3333, 0.6667, 0.2307], ["Si", 0.3333, 0.1667, 0.2307], ["Si", 0.5, 0.5, 0.2307], ["Si", 0.6667, 0.8333, 0.2307], ["Si", 0.5, 1.0, 0.2307], ["Si", 0.6667, 0.3333, 0.2307], ["Si", 0.8333, 0.6667, 0.2307], ["Si", 0.8333, 0.1667, 0.2307], ["C", 0.1667, 0.6667, 0.2451], ["C", 0.3333, 0.0, 0.2451], ["C", 0.1667, 0.1667, 0.2451], ["C", 0.3333, 0.5, 0.2451], ["C", 0.5, 0.8333, 0.2451], ["C", 0.5, 0.3333, 0.2451], ["C", 0.6667, 0.6667, 0.2451], ["C", 0.8333, 0.0, 0.2451], ["C", 0.6667, 0.1667, 0.2451], ["C", 0.8333, 0.5, 0.2451], ["C", 0.0, 0.8333, 0.2451], ["C", 0.0, 0.3333, 0.2451], ["H", 0.1667, 0.6667, 0.2697], ["H", 0.3333, 0.0, 0.2697], ["H", 0.1667, 0.1667, 0.2697], ["H", 0.3333, 0.5, 0.2697], ["H", 0.5, 0.8333, 0.2697], ["H", 0.5, 0.3333, 0.2697], ["H", 0.6667, 0.6667, 0.2697], ["H", 0.8333, 0.0, 0.2697], ["H", 0.6667, 0.1667, 0.2697], ["H", 0.8333, 0.5, 0.2697], ["H", 0.0, 0.8333, 0.2697], ["H", 0.0, 0.3333, 0.2697], ["Hf", 0.3869, 0.6132, 0.8149], ["O", 0.1746, 0.8399, 0.9627], ["Hf", 0.3408, 0.0059, 0.9382], ["N", 0.5212, 0.007, 0.8469], ["O", 0.9953, 0.5003, 0.6641], ["O", 0.6507, 0.1939, 0.9041], ["Hf", 0.2152, 0.6403, 0.7546], ["O", 0.6413, 0.6159, 0.712], ["O", 0.5654, 0.6966, 0.846], ["N", 0.3176, 0.0557, 0.8935], ["O", 0.9433, 0.2305, 0.7304], ["O", 0.2173, 0.4915, 0.7848], ["O", 0.1844, 0.6994, 0.9084], ["O", 0.9267, 0.0199, 0.9039], ["O", 0.5631, 0.338, 0.7759], ["Hf", 0.9917, 0.3338, 0.6912], ["O", 0.9468, 0.5862, 0.8511], ["O", 0.6854, 0.2953, 0.8331], ["O", 0.5686, 0.7106, 0.7875], ["O", 0.6609, 0.3471, 0.6641], ["Nb", 0.5634, 0.3716, 0.8164], ["O", 0.5054, 0.5138, 0.962], ["O", 0.9284, 0.7135, 0.7235], ["O", 0.9954, 0.0173, 0.9618], ["O", 0.7308, 0.8965, 0.7287], ["Nb", 0.5375, 0.8498, 0.8655], ["O", 0.2822, 0.0131, 0.7739], ["Hf", 0.8432, 0.8495, 0.9323], ["O", 0.7581, 0.9846, 0.7863], ["O", 0.0913, 0.1431, 0.7789], ["Hf", 0.9192, 0.0663, 0.7528], ["O", 0.1696, 0.3317, 0.9634], ["O", 0.2078, 0.4407, 0.847], ["O", 0.7359, 0.9635, 0.8444], ["O", 0.8635, 0.6976, 0.9621], ["N", 0.3402, 0.5148, 0.9003], ["Hf", 0.5614, 0.8645, 0.7562], ["O", 0.4813, 0.9881, 0.6655], ["Nb", 0.5665, 0.1961, 0.7453], ["O", 0.3761, 0.7911, 0.7876], ["O", 0.1939, 0.212, 0.9025], ["O", 0.6907, 0.6816, 0.9067], ["O", 0.961, 0.9624, 0.6666], ["O", 0.5182, 0.0074, 0.7273], ["O", 0.1451, 0.3335, 0.6667], ["O", 0.934, 0.2523, 0.8146], ["O", 0.836, 0.1852, 0.6656], ["O", 0.3993, 0.4176, 0.8206], ["Hf", 0.1288, 0.2847, 0.8106], ["O", 0.9205, 0.8224, 0.7901], ["O", 0.1784, 0.8346, 0.6641], ["Hf", 0.7634, 0.5935, 0.874], ["O", 0.411, 0.1718, 0.8285], ["O", 0.8554, 0.6688, 0.6667], ["Hf", 0.5828, 0.4082, 0.6968], ["O", 0.3497, 0.6639, 0.6649], ["Hf", 0.021, 0.6731, 0.9333], ["Hf", 0.8379, 0.8201, 0.6995], ["O", 0.3528, 0.6698, 0.9621], ["Hf", 0.0899, 0.8736, 0.7553], ["O", 0.3293, 0.1513, 0.9624], ["Hf", 0.4839, 0.6462, 0.9334], ["Hf", 0.0436, 0.2089, 0.9307], ["Hf", 0.7232, 0.1245, 0.8195], ["O", 0.5435, 0.3935, 0.871], ["Hf", 0.5117, 0.1702, 0.8719], ["O", 0.0073, 0.3586, 0.908], ["N", 0.4675, 0.4781, 0.669], ["Hf", 0.3279, 0.358, 0.8709], ["O", 0.8537, 0.19, 0.9594], ["O", 0.8457, 0.5172, 0.9087], ["O", 0.7102, 0.5715, 0.8249], ["O", 0.9878, 0.5052, 0.962], ["O", 0.6543, 0.8076, 0.6678], ["N", 0.4097, 0.6855, 0.7299], ["O", 0.576, 0.0799, 0.7846], ["Nb", 0.9971, 0.7396, 0.8249], ["O", 0.6756, 0.8246, 0.9611], ["Nb", 0.4887, 0.6527, 0.692], ["Hf", 0.1788, 0.5398, 0.8847], ["O", 0.7164, 0.3478, 0.7256], ["Hf", 0.3606, 0.9703, 0.8099], ["Nb", 0.3576, 0.0019, 0.6952], ["Hf", 0.7494, 0.8107, 0.8162], ["O", 0.4966, 0.0041, 0.962], ["O", 0.68, 0.3353, 0.9626], ["O", 0.5366, 0.8398, 0.9069], ["O", 0.0775, 0.5301, 0.7199], ["O", 0.3381, 0.715, 0.8507], ["O", 0.0057, 0.9727, 0.728], ["Hf", 0.103, 0.0076, 0.8778], ["O", 0.1792, 0.8915, 0.838], ["O", 0.32, 0.1222, 0.6653], ["N", 0.4319, 0.1974, 0.7176], ["N", 0.8971, 0.8086, 0.8516], ["Hf", 0.8059, 0.3259, 0.9312], ["O", 0.1532, 0.1687, 0.8458], ["Hf", 0.0455, 0.6755, 0.6943], ["N", 0.2185, 0.8366, 0.7221], ["O", 0.0092, 0.8322, 0.9104], ["O", 0.0892, 0.7087, 0.7824]]}, "definitions": "The barrier for holes is the channel's valence edge less the insulator's, and that for electrons is the insulator's conduction edge less the channel's. By our own rule, the glass's valence edge passes over one filled level for every 20 anions, which in oxides usually puts it 0.2 to 0.7 eV under the highest, and with nitrogen can put it further. Its conduction edge passes over up to as many empty levels that are spread over fewer than ten atoms.", "run_times": ["r²SCAN and HSE06 on the channel's crystal (8 atoms): 8 s on 16 vCPUs (Intel Xeon).", "melt, quench and vibrations of the glass with PET-MAD, 6 runs (105 atoms): 1,844 to 2,011 s each on 4 vCPUs (AMD EPYC).", "r²SCAN relaxation of the glass in the DFT code, 6 runs (105 atoms): 207 to 831 s each on 16 vCPUs (AMD EPYC, Intel Xeon).", "levels of the glass in the DFT code, once with HSE06 and twice with dielectric-dependent PBE0, 6 runs (105 atoms): 515 to 968 s each on 16 vCPUs (AMD EPYC, Intel Xeon).", "melt and quench of the insulator on the channel with PET-MAD, 10 runs (269 atoms): 664 to 19,338 s each on 16 vCPUs (AMD EPYC, Intel Xeon).", "r²SCAN relaxation of the stack in the DFT code, 10 runs (365 atoms): 257 to 823 s each on 16 vCPUs (AMD EPYC, Intel Xeon)."]}